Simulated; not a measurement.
{"formula": "Rb2BaZn3F12", "space_group": "R-3m", "property": "orbital make-up of the electronic states", "method": {"name": "r²SCAN, with Löwdin's projections of the states", "program": "our DFT code", "known_error": "In our tests on 61 crystals, our DFT code and VASP agreed within 0.05 eV on a centre and 1 point on a share nine times in ten, but another choice of orbitals often changes a share by 10 to 60% of itself, and typically moves a centre by 0.1 eV, or by 0.3 for an early metal's d and 0.7 for a metal's p."}, "notes": ["Our DFT code projects the states on free atoms' orbitals, made orthogonal by Löwdin's method, and our own script averages over energy, so counts and shares are approximate.", "A shell's centre is the mean energy of the middle 80% of its filled states, over all its element's atoms, and its marks are the means around their 10% and 90% points. Its count includes its share of the bonds, so a formally empty shell has one too.", "What a shell has below the lowest energy that is counted, as in the 2s bands of N, O and F, is left out, so its count can be short.", "In our tests against measurement (in arXiv:1505.05245 and arXiv:2007.11150), r²SCAN put the d states of Zn and Cd 1.6 to 3.2 eV too high.", "Energies are from the Fermi level, and states are counted down to −12 eV, or −17 for Rb 4p, Ba 5p and Zn 3d. A shell may have gaps between its marks, so its centre is a mean and needn't be a level. Weight in a distant band can pull a mark far out, and the centre too.", "Densities of states are of both spins, and are converged to about 5%, except beside narrow peaks and in dips. Those at the Fermi level are averaged over about 0.1 eV, so beside a steep edge they take in its tail.", "The empty d shell of Rb isn't projected on, though those of Ca, Sr and Ba are. So the other atoms' figures take in part of that weight, and can read up to about a fifth higher than they would beside one of those three.", "The rest of the states lies in shells that aren't named, such as most elements' outer s, or in no orbital, as between the atoms. Most metals' empty p shells aren't projected on, so their neighbours' counts and shares take in part of that weight.", "The empty d shell of Ba is projected on for the shares, and not for the counts.", "The d shell of Ba is wide enough to take in part of the neighbours' states, so its weight at the Fermi level can be too high.", "These states are calculated without spin–orbit coupling, which would split Ba 5p and Rb 4p.", "The remaining notes are on the crystal's structure and ground state.", "Without a U, r²SCAN can turn an insulating oxide or halide with moments into a metal.", "r²SCAN can give a metal moments that are too large, or that the real one lacks, and can choose the wrong order."], "caution": "The crystal's structure or ground state is in some doubt; see the notes after the results.", "structure": {"cell": {"a": 7.537, "c": 17.052}, "sites": [["Rb", "6c", 0, 0, 0.3927], ["Ba", "3a", 0, 0, 0], ["Zn", "9d", 0.5, 0, 0.5], ["F", "18h", 0.1261, 0.8739, 0.144], ["F", "18h", 0.1421, 0.8579, 0.7254]], "relaxed_in": "r²SCAN", "starting_structure": "a calculated one from the Alexandria database"}, "values": {"filled_shells": {"Rb 4p": {"electrons_per_atom": 6.0, "centre_eV": -7.58, "lower_mark_eV": -7.8, "upper_mark_eV": -7.3}, "Ba 5p": {"electrons_per_atom": 5.9, "centre_eV": -9.11, "lower_mark_eV": -9.2, "upper_mark_eV": -7.7}, "Zn 3d": {"electrons_per_atom": 9.7, "centre_eV": -4.38, "lower_mark_eV": -5.5, "upper_mark_eV": -1.6}, "F 2p": {"electrons_per_atom": 5.7, "centre_eV": -2.15, "lower_mark_eV": -4.8, "upper_mark_eV": -1.0}}, "states_at_the_fermi_level_per_eV_per_atom": 0.21, "mean_states_per_eV_per_atom_in_ranges_from_the_fermi_level": {"−1.5 to 0 eV": 0.92, "−0.3 to 0 eV": 0.18, "0 to 0.3 eV": 0.36, "0 to 1.5 eV": 0.074}, "shares_at_the_fermi_level_percent": {"F 2p": 69, "Zn 3d": 29, "the rest": 2}, "states_at_the_fermi_level_per_eV_per_atom_of_its_element": {"Ba 5d": 0.007, "Zn 3d": 0.37, "F 2p": 0.22}}, "ground_state": {"method": "r²SCAN", "program": "our DFT code", "energy_above_hull_meV_per_atom": 12, "magnetic_order": "ferromagnetic", "kind_of_order_is_decided_in_this_method": false}, "notes_on_the_results": {"notes": ["Within 1.5 eV of the Fermi level the density of states, per eV and atom and averaged over about 0.1 eV, is highest (1.98) at −1.25 eV. It stays above half of that from −2.12 to −0.93 eV, which reaches beyond those 1.5 eV. Within 1.5 eV of the Fermi level it is lowest (0.000) at the upper end of that range.", "The remaining notes are on the crystal's structure and ground state.", "The magnetic order is undecided, since the lowest states are too close to rank with confidence.", "The ground state's Fermi level lies about 0.3 eV below a gap of about 6.0 eV, with 2 holes between them for every 18 atoms."]}, "run_times": {"this_property": ["Our DFT code, r²SCAN single point with density of states, 2 runs (18 atoms, 6×6×6 k-mesh, 11×11×11 k-mesh for the density of states, spin-polarised): 87 to 90 s each on 16 vCPUs (Intel Xeon).", "Of these, the runs added for the analysis of the shells (methods run: r²SCAN) used 24 vCPU-minutes.", "Of these, the runs added for the analysis of the Fermi level (methods run: r²SCAN) used 23 vCPU-minutes.", "A calculation may also rest on runs that weren't added for it."]}}